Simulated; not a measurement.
{"formula": "FrGdW2O8", "space_group": "C2/c", "property": "band gap", "method": {"name": "HSE06, without phonons or spin–orbit coupling, but for the values that name the coupling", "program": "dft", "known_error": "In our tests on 35 oxides of early transition metals to which it gave over 4 eV, HSE06's gap was always wider than the measured one, mostly an edge of absorption, by 1.0 eV on average."}, "notes": ["That is with the moments along c, and is only an estimate, since a magnet's band edges may be other states in the two methods.", "Coordinates of k are in the reciprocal axes of the conventional cell.", "The remaining notes are on the crystal's structure and ground state.", "Nearly all the compounds of Fr from which the hull is built are copies of like elements' compounds, so a missing competing phase is likelier than usual.", "r²SCAN+U can choose the wrong magnetic order, or give one to a crystal that really has none."], "caution": "The crystal's structure or ground state is in some doubt; see the notes after the results.", "values": {"band_gap_eV": 4.91, "gap_type": "direct", "valence_top_at": "Γ", "conduction_bottom_at": "Γ", "least_direct_gap_eV": 4.91, "band_gap_with_spin_orbit_eV": 4.8, "sizes_of_the_largest_moments_within_atomic_spheres_μB": {"Gd": 6.89}}, "structure": {"cell": {"a": 10.837, "b": 10.749, "c": 7.643, "beta": 130.15}, "sites": [["Fr", "4e", 0, 0.196, 0.25], ["Gd", "4e", 0, 0.7737, 0.25], ["W", "8f", 0.1911, 0.4962, 0.7245], ["O", "8f", 0.022, 0.3943, 0.9682], ["O", "8f", 0.1382, 0.0789, 0.7066], ["O", "8f", 0.1832, 0.4357, 0.4293], ["O", "8f", 0.2261, 0.1548, 0.1334]], "relaxed_in": "r²SCAN+U (U = 3 eV on W)", "starting_structure": "a guess, made by putting other elements into another crystal's structure, with its cell estimated from like compounds, by learned potentials and a fit to DFT's volumes"}, "ground_state": {"method": "r²SCAN+U", "program": "dft", "energy_above_hull_meV_per_atom": 9, "band_gap_eV": 3.99, "band_gap_with_spin_orbit_eV": 3.88, "magnetic_order": "antiferromagnetic", "kind_of_order_is_decided_in_this_method": false}, "notes_on_the_results": {"notes": ["The conduction bands are as low at a point near k = (0, 0.4, 0), to within 0.01 eV.", "The gap with spin–orbit coupling is HSE06's, less the 0.11 eV that the coupling takes from the gap in r²SCAN+U on this structure.", "The remaining notes are on the crystal's structure and ground state.", "The magnetic order is undecided, since the lowest states are too close to rank with confidence."]}, "run_times": {"this_property": ["HSE06 single point with band energies (24 atoms, 16 k-points, bands at 3 k-points, spin-polarised): 71 s on 32 vCPUs (Intel Xeon)."]}}